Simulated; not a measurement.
{"formula": "Sr2Rh4AgSb3", "space_group": "P-4m2", "property": "electric field gradients and quadrupole couplings", "method": {"name": "r²SCAN", "program": "dft", "known_error": "In our tests on 74 crystals, 83 quadrupole couplings of various elements lay typically 10% from the measured ones, and within 25% four times in five, though small ones can be far off."}, "notes": ["The gradients are for atoms at rest. Vzz is the tensor's principal value of largest size. A coupling is the size of eQVzz/h, for the isotope's tabulated quadrupole moment Q (Stone, IAEA, INDC(NDS)-0833, 2021). A site's number counts its element's sites in the structure's order.", "Spin–orbit coupling is left out, which can move the gradients at and beside Sb. In our tests it moved some heavy elements' by next to nothing, and Bi's in Bi₂Se₃ by over half."], "caution": "Some of these results are doubtful; see the notes after them.", "values": {"sites": {"Sr": {"Vzz_1e21_V_per_m2": 1.79, "asymmetry": 0.04, "isotope": "87Sr", "quadrupole_coupling_size_MHz": 13.2, "highest_NQR_line_MHz": 2.2}, "Rh1": {"Vzz_1e21_V_per_m2": -1.88, "asymmetry": 0.0}, "Rh2": {"Vzz_1e21_V_per_m2": -0.71, "asymmetry": 0.0}, "Rh3": {"Vzz_1e21_V_per_m2": 2.02, "asymmetry": 0.36}, "Ag": {"Vzz_1e21_V_per_m2": 1.85, "asymmetry": 0.0}, "Sb1": {"Vzz_1e21_V_per_m2": -9.82, "asymmetry": 0.0, "Vzz_axis": "along c", "isotope": "121Sb", "quadrupole_coupling_size_MHz": 129, "highest_NQR_line_MHz": 38.7}, "Sb2": {"Vzz_1e21_V_per_m2": -8.74, "asymmetry": 0.34, "Vzz_axis": "along c (towards a neighbouring Rh)", "isotope": "121Sb", "quadrupole_coupling_size_MHz": 115, "highest_NQR_line_MHz": 33.7}}}, "structure": {"cell": {"a": 4.439, "c": 10.933}, "sites": [["Sr", "2g", 0, 0.5, 0.2572], ["Rh", "1a", 0, 0, 0], ["Rh", "1b", 0.5, 0.5, 0], ["Rh", "2g", 0, 0.5, 0.6351], ["Ag", "1c", 0.5, 0.5, 0.5], ["Sb", "1d", 0, 0, 0.5], ["Sb", "2g", 0, 0.5, 0.8696]], "relaxed_in": "r²SCAN", "starting_structure": "a calculated one from the Alexandria database"}, "ground_state": {"method": "r²SCAN", "program": "dft", "energy_above_hull_meV_per_atom": 7, "magnetic_order": "none"}, "notes_on_the_results": {"notes": ["By Löwdin's projections, Sb1's p orbital along the axis of Vzz holds 1.19 electrons, and the two across it 1.14 each on average; Sb2's p orbital along the axis of Vzz holds 1.14 electrons, and the two across it 1.12 each on average. These counts move charge from anions to cations, so they compare only between sites with like neighbours, and to about 0.03 electron. In our tests an imbalance of under 0.2 electron followed the gradient poorly.", "At Sr, Rh1, Rh2, Rh3 and Ag, a coarser mesh of k-points may change the gradient by up to a quarter, or by 0.04 × 10²¹ V/m² where it is small."]}, "run_times": {"this_property": ["r²SCAN single point with electric field gradients (10 atoms, 1,960 k-points): 30 s on 16 vCPUs (AMD EPYC).", "r²SCAN single point with electric field gradients (10 atoms, 800 k-points): 64 s on 4 vCPUs (AMD EPYC).", "r²SCAN single point (10 atoms, 384 k-points): 46 s on 4 vCPUs (AMD EPYC).", "Together these used 15 vCPU-minutes."]}}